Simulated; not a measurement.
{"formula": "La2Ir3Ga5", "space_group": "Ibam", "property": "Mössbauer parameters", "of": {"nucleus": "193Ir"}, "method": {"name": "r²SCAN", "program": "dft", "known_error": "These runs use's own PAW data, which differ from the ground state's."}, "notes": ["Spin–orbit coupling is left out, which can move the gradients at and beside Ir. In our tests it moved some heavy elements' by next to nothing, and Bi's in Bi₂Se₃ by over half.", "The line was fitted to shifts from −2.26 to +0.26 mm/s, so one outside that range may be further off."], "values": {"sites": {"Ir1": {"isomer_shift_mm_per_s": -0.4, "quadrupole_splitting_mm_per_s": -1.63, "Vzz_1e21_V_per_m2": -10.5, "asymmetry": 0.17, "Vzz_axis": "along c"}, "Ir2": {"isomer_shift_mm_per_s": 0.36, "quadrupole_splitting_mm_per_s": -3.03, "Vzz_1e21_V_per_m2": -18.0, "asymmetry": 0.76, "Vzz_axis": "at 45° to its shortest bond (to Ga)"}}, "mean_isomer_shift_mm_per_s": 0.11}, "structure": {"cell": {"a": 10.206, "b": 12.706, "c": 5.844}, "sites": [["La", "8j", 0.228, 0.3643, 0], ["Ir", "4a", 0, 0, 0.25], ["Ir", "8j", 0.1009, 0.6455, 0], ["Ga", "4b", 0.5, 0, 0.25], ["Ga", "8g", 0, 0.2106, 0.25], ["Ga", "8j", 0.1635, 0.0936, 0]], "relaxed_in": "r²SCAN", "starting_structure": "a calculated one from the Alexandria database"}, "ground_state": {"method": "r²SCAN", "program": "dft", "energy_above_hull_meV_per_atom": 0, "magnetic_order": "none"}, "notes_on_the_results": {"notes": ["The parameters are for atoms at rest. Velocities are for the γ ray of 73 keV. The splitting has the sign of eQVzz, for the ground level's tabulated quadrupole moment Q of +751 mb (Stone, IAEA, INDC(NDS)-0833, 2021). A site's number counts its element's sites in the structure's order.", "By Löwdin's projections in the DFT code, Ir1's d orbitals hold 8.03 electrons, and dxy + dx²−y² − (dxz + dyz)/2 − dz² is 0.00, with z along the axis of Vzz; Ir2's d orbitals hold 8.10 electrons, and dxy + dx²−y² − (dxz + dyz)/2 − dz² is +0.12, with z along the axis of Vzz. These counts move charge from anions to cations, so they compare only between sites with like neighbours, and to about 0.03 electron. A positive imbalance makes Vzz more positive, but uneven p orbitals, which aren't counted, often outweigh it.", "The isomer shift is against Ir metal, from the density at the nucleus by a straight line that is fitted to the measured shifts of 7 sites. So few sites make the known error itself unsure, and five of them are complex ions, which we calculated in salts of our own choice."]}, "run_times": {"this_property": ["r²SCAN single point with electric field gradients (20 atoms, 540 k-points): 95 s on 4 vCPUs (Intel Xeon).", "r²SCAN single point with electric field gradients on a coarser k-mesh as a check (20 atoms, 288 k-points): 72 s on 4 vCPUs (Intel Xeon).", "r²SCAN single point (20 atoms, 288 k-points): 39 s on 16 vCPUs (AMD EPYC).", "Together these used 22 vCPU-minutes."]}}